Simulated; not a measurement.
{"formula": "Y2RuZn", "space_group": "Fm-3m", "property": "orbital make-up of the electronic states", "method": {"name": "r²SCAN, with Löwdin's projections of the states", "program": "our DFT code", "known_error": "In our tests on 61 crystals, our DFT code and VASP agreed within 0.05 eV on a centre and 1 point on a share nine times in ten, but another choice of orbitals often changes a share by 10 to 60% of itself, and typically moves a centre by 0.1 eV, or by 0.3 for an early metal's d and 0.7 for a metal's p."}, "notes": ["Our DFT code projects the states on free atoms' orbitals, made orthogonal by Löwdin's method, and our own script averages over energy, so counts and shares are approximate.", "A shell's centre is the mean energy of the middle 80% of its filled states, over all its element's atoms, and its marks are the means around their 10% and 90% points. Its count includes its share of the bonds, so a formally empty shell has one too.", "In our tests against measurement (in arXiv:1505.05245 and arXiv:2007.11150), r²SCAN put the d states of Zn and Cd 1.6 to 3.2 eV too high.", "Energies are from the Fermi level, and states are counted down to −12 eV, or −17 for Y 4d and Zn 3d. A shell may have gaps between its marks, so its centre is a mean and needn't be a level. Weight in a distant band can pull a mark far out, and the centre too.", "Densities of states are of both spins, and are converged to about 5%, except beside narrow peaks and in dips. Those at the Fermi level are averaged over about 0.1 eV, so beside a steep edge they take in its tail.", "The rest of the states lies in shells that aren't named, such as most elements' outer s, or in no orbital, as between the atoms. Most metals' empty p shells aren't projected on, so their neighbours' counts and shares take in part of that weight.", "The d shell of Y is wide enough to take in part of the neighbours' states, so its weight in the filled states and at the Fermi level can be too high."], "structure": {"cell": {"a": 6.934}, "sites": [["Y", "8c", 0.25, 0.25, 0.25], ["Ru", "4a", 0, 0, 0], ["Zn", "4b", 0.5, 0.5, 0.5]], "relaxed_in": "r²SCAN", "starting_structure": "a calculated one from the Open Quantum Materials Database"}, "values": {"filled_shells": {"Y 4d": {"electrons_per_atom": 2.3, "centre_eV": -1.87, "lower_mark_eV": -4.2, "upper_mark_eV": -0.4}, "Ru 4d": {"electrons_per_atom": 7.6, "centre_eV": -1.7, "lower_mark_eV": -2.5, "upper_mark_eV": -1.0}, "Zn 3d": {"electrons_per_atom": 9.9, "centre_eV": -7.4, "lower_mark_eV": -7.4, "upper_mark_eV": -7.4}}, "states_at_the_fermi_level_per_eV_per_atom": 0.6, "mean_states_per_eV_per_atom_in_ranges_from_the_fermi_level": {"−1.5 to 0 eV": 0.68, "−0.3 to 0 eV": 0.67, "0 to 0.3 eV": 0.57, "0 to 1.5 eV": 0.58}, "shares_at_the_fermi_level_percent": {"Y 4d": 49, "Ru 4d": 25, "Zn 3d": 1, "the rest": 25}, "states_at_the_fermi_level_per_eV_per_atom_of_its_element": {"Y 4d": 0.59, "Ru 4d": 0.6, "Zn 3d": 0.013}}, "ground_state": {"method": "r²SCAN", "program": "our DFT code", "energy_above_hull_meV_per_atom": 29, "magnetic_order": "none"}, "notes_on_the_results": {"notes": ["Within 1.5 eV of the Fermi level the density of states, per eV and atom and averaged over about 0.1 eV, is highest (2.48) at the lower end of that range. Within 1.5 eV of the Fermi level it is lowest (0.27) at −0.80 eV.", "The remaining notes are on the crystal's structure and ground state.", "The crystal lies 29 meV per atom above another structure of this formula, one from OQMD in space group P4/mmm."]}, "run_times": {"this_property": ["Our DFT code, r²SCAN single point with density of states (4 atoms, 9×9×9 k-mesh, 16×16×16 k-mesh for the density of states): 15 s on 4 vCPUs (Intel Xeon)."]}}